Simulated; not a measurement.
{"title": "The residual resistivity of CoAl (CsCl type) with vacancies on sites of Co, 2.8 for each 100 of all its sites, which is 6% of its Co sites", "composition, at.%": {"Co": 48.5, "Al": 51.5}, "the perfect crystal": "CoAl (CsCl type), Pm-3m (221)", "series": ["The residual resistivity of CoAl (CsCl type) with vacancies on sites of Co", "The residual resistivity of CoAl (CsCl type) with defects, about 3 for each 100 of all the crystal's sites", "The residual resistivity of aluminides with vacancies on sites of the other element, about 3 for each 100 of all the crystal's sites"], "method": "The Kubo–Greenwood formula, summed by our own script on the levels and velocities of plane-wave PAW DFT in VASP 6.6.1, in PBEsol, r²SCAN and LDA, all on structures that PBEsol relaxed at 400 eV on 2×2×2 k-points. Each method has one self-consistent run on each cell, on 8 other inequivalent k-points, at 400 eV, with a Gaussian smearing of 0.1 eV and the PBE PAW datasets Al and Co. The moments are collinear and began parallel, but were free to turn over, and no other magnetic order was tried. Each spin's resistivity is fitted alone, and the two are combined in parallel, as if no spin flipped. PBEsol comes first, since r²SCAN tends to overestimate metals' moments. Since weak moments are easily lost, each run's charge first settled without spin, and moments of 0.8 μB on each Co then had 20 steps of plain mixing, before Pulay's. The atoms' relaxation lacked that care, and may have had smaller moments or none. The perfect crystal was run without spin, though r²SCAN gives it moments in some of our other runs. A periodic cell conducts perfectly by itself, so each one's conductivity, as a mean over directions, was summed with an added scattering rate η of 0.1 to 0.5 eV (a Lorentzian's half width), and fitted to 1/(ρ + aη) + cη. The result is the cells' mean ρ, and the extrapolation is our own. The atoms are at rest, so it leaves out phonons, as well as grain boundaries, surfaces, spin–orbit coupling and localisation beyond the cell.", "structures found by": "Three supercells of different shapes each had 106 Co and 106 Al sites. In each, 6 random Co atoms were taken out. Each cell was shaken and relaxed on the learned potential PET-MAD, and PBEsol then relaxed its atoms and its cell. The disorder is frozen in, and wasn't annealed. We didn't calculate whether the crystal would hold so much, or would hold it in this form, so a real film may instead have other defects, clusters or a second phase.", "our tests": "We compared about 680 of our results with about 3 defects for each 100 sites, in PBEsol, with the dilute limit by another method and program, which they needn't match exactly. In hosts with ample carriers, about 530 defects with no spin gave a median of 0.99 times that limit, with four fifths between 0.78 and 1.22 times, and all between 0.3 and 2.5. Another 70 weak scatterers, whose limit is under 5 µΩ·cm, gave 0.8 to 2.3 times, and 34 that were run with spin 0.2 to 1.9. In semimetals and other hosts with few carriers, 46 gave 0.1 to 3.3 times. That leaves out the cases that we call unresolved and ten whose guests lay in another place, and no larger amount was compared. The functionals share these errors, so their spread is no bound on them.", "lab check": "This method narrowly passed its lab check on crystals. r²SCAN (or PBEsol, for three with moments) was off by a factor of 1.32 on average, where our limit for passing is 1.35, against the measured residual resistivities of 21 crystals with 2 to 26% of vacancies or solutes. It gave 0.6 to 1.3 times the measured value, but 3.5 times for one nitride whose perfect crystal is unstable. It put in the right order all ten pairs that differ only in amount, and whose measured values differ by over 20%. None had interstitials or exchanged atoms, and none was of NiAl, TiN, Ru, Mo, Rh or Ir.", "doubts": ["Its moments began parallel, and its electrons' spins never flip. Unaligned moments or spin–orbit coupling could raise the value. r²SCAN tends to overestimate metals' moments.", "Some of these results are doubtful; see the notes after them."], "results": {"PBEsol": {"the same from each cell alone, µΩ·cm": [44.6, 44.6, 34.1], "the same from η of 0.2 to 0.6 eV, µΩ·cm": 53.9, "the same for each spin alone, along the starting moments and against them, as a mean over the cells with spin, µΩ·cm": [82, 82], "the same for the perfect crystal, which should give zero, µΩ·cm": 3.5, "states at the Fermi level, per eV and atom": 0.34, "the perfect crystal's states there": 0.36, "mean and largest size of an atom's moment, μB": [0.0, 0.0], "each cell's net moment and the sum of its atoms' moments' sizes, μB": [[0.0, 0.0], [0.0, 0.0], [0.0, 0.0]]}, "r²SCAN": {"the same from each cell alone, µΩ·cm": [38.5, 74.5, 37.8], "the same from η of 0.2 to 0.6 eV, µΩ·cm": 68.4, "the same for each spin alone, along the starting moments and against them, as a mean over the cells with spin, µΩ·cm": [89, 120], "the same for the perfect crystal, which should give zero, µΩ·cm": 3.5, "states at the Fermi level, per eV and atom": 0.24, "mean and largest size of an atom's moment, μB": [0.07, 0.47], "each cell's net moment and the sum of its atoms' moments' sizes, μB": [[5.2, 16.1], [4.2, 10.4], [5.7, 16.4]]}, "LDA": {"the same from each cell alone, µΩ·cm": [45.6, 43.6, 32.5], "the same from η of 0.2 to 0.6 eV, µΩ·cm": 53.2, "the same for each spin alone, along the starting moments and against them, as a mean over the cells with spin, µΩ·cm": [81, 81], "the same for the perfect crystal, which should give zero, µΩ·cm": 3.2, "states at the Fermi level, per eV and atom": 0.35, "the perfect crystal's states there": 0.37, "mean and largest size of an atom's moment, μB": [0.0, 0.0], "each cell's net moment and the sum of its atoms' moments' sizes, μB": [[0.0, 0.0], [0.0, 0.0], [0.0, 0.0]]}}, "the methods' range, as % of their mean": 22, "the resistivity over the number of defects for each 100 of all the sites, µΩ·cm": {"PBEsol": 15, "r²SCAN": 18, "LDA": 14}, "the relaxed cells, in PBEsol": {"density, g/cm³": 6.13, "the perfect crystal's density, g/cm³": 6.36, "swelling over the perfect crystal with as many sites, % by volume (unsure by 0.5 points or more)": -0.3, "the largest principal strain of any cell against the perfect crystal, at equal volumes, % (unsure by up to 2 points)": 0.2, "rms move of the atoms from their sites, Å": 0.04, "shortest and typical distance from an atom of the first element to the nearest of the second, Å": {"Co–Co": [2.72, 2.79], "Co–Al": [2.38, 2.43], "Al–Al": [2.65, 2.8]}}, "the first cell": {"vectors, Å": [[-0.002, -11.261, 5.629], [2.823, -5.637, -11.272], [14.097, 2.818, 2.814]], "atoms, Å": [["Al", 4.18, -9.79, -7.1], ["Al", 4.23, -15.5, -4.23], ["Al", 4.27, -12.63, -4.27], ["Al", 4.23, -12.67, -1.42], ["Al", 4.25, -9.85, -4.26], ["Al", 4.22, -9.85, -1.4], ["Al", 4.26, -9.89, 1.46], ["Al", 4.25, -9.89, 4.19], ["Al", 4.23, -7.13, -7.05], ["Al", 4.28, -7.09, -4.28], ["Al", 4.23, -7.05, -1.41], ["Al", 4.22, -7.03, 1.42], ["Al", 4.19, -6.99, 4.27], ["Al", 4.24, -4.22, -7.05], ["Al", 4.24, -4.24, -4.24], ["Al", 4.22, -4.23, -1.42], ["Al", 4.24, -4.22, 1.39], ["Al", 7.03, -9.85, -7.03], ["Al", 4.26, -12.64, 1.44], ["Al", 4.25, -1.39, -1.45], ["Al", 4.26, -1.38, 1.46], ["Al", 7.07, -15.53, -4.19], ["Al", 7.01, -12.63, -4.28], ["Al", 7.04, -12.66, -1.42], ["Al", 7.04, -9.85, -4.25], ["Al", 7.05, -9.85, -1.4], ["Al", 7.0, -9.89, 1.46], ["Al", 7.01, -9.88, 4.19], ["Al", 7.05, -7.05, -7.04], ["Al", 7.01, -7.09, -4.27], ["Al", 7.04, -7.05, -1.41], ["Al", 7.04, -7.04, 1.42], ["Al", 7.04, -7.04, 4.23], ["Al", 9.86, -12.67, -4.24], ["Al", 7.08, -4.27, -7.09], ["Al", 7.04, -4.23, -4.23], ["Al", 7.04, -4.23, -1.41], ["Al", 7.04, -4.22, 1.41], ["Al", 7.06, -4.22, 4.22], ["Al", 7.0, -12.63, 1.44], ["Al", 7.01, -1.38, -1.46], ["Al", 7.02, -1.38, 1.45], ["Al", 9.82, -7.0, -7.09], ["Al", 9.83, -4.25, -9.82], ["Al", 9.86, -12.67, -1.41], ["Al", 9.88, -9.85, -4.23], ["Al", 9.86, -9.86, -1.41], ["Al", 9.87, -9.86, 1.41], ["Al", 9.87, -9.86, 4.22], ["Al", 9.87, -7.04, -4.23], ["Al", 9.86, -7.04, -1.41], ["Al", 9.87, -7.04, 1.4], ["Al", 9.86, -7.04, 4.22], ["Al", 12.69, -12.69, -4.23], ["Al", 9.82, -4.26, -7.08], ["Al", 9.85, -4.23, -4.23], ["Al", 9.85, -4.22, -1.41], ["Al", 9.87, -4.21, 1.4], ["Al", 9.88, -4.21, 4.22], ["Al", 9.86, -1.42, -4.23], ["Al", 9.86, -1.41, -1.41], ["Al", 9.88, -1.4, 1.4], ["Al", 12.7, -7.03, -7.05], ["Al", 9.87, 1.4, 1.4], ["Al", 12.69, -12.69, -1.42], ["Al", 12.7, -9.85, -4.24], ["Al", 12.69, -9.86, -1.41], ["Al", 12.69, -9.86, 1.4], ["Al", 12.69, -9.86, 4.21], ["Al", 12.68, -7.04, -4.24], ["Al", 12.69, -7.04, -1.42], ["Al", 12.69, -7.03, 1.4], ["Al", 12.69, -7.03, 4.22], ["Al", 12.69, -7.04, 7.04], ["Al", 12.69, -4.23, -7.05], ["Al", 12.72, -4.19, -4.2], ["Al", 12.73, -4.19, -1.46], ["Al", 12.69, -4.21, 1.41], ["Al", 12.7, -4.22, 4.23], ["Al", 15.51, -9.86, -4.23], ["Al", 12.73, -1.46, -4.2], ["Al", 12.74, -1.45, -1.47], ["Al", 12.7, -1.41, 1.4], ["Al", 12.74, -1.36, 4.27], ["Al", 12.69, 1.4, 1.39], ["Al", 15.55, -4.27, -7.01], ["Al", 15.51, -12.67, -1.42], ["Al", 15.51, -9.85, -1.42], ["Al", 15.52, -9.85, 1.39], ["Al", 1.41, -12.67, 1.4], ["Al", 15.54, -7.0, -4.28], ["Al", 15.49, -7.04, -1.41], ["Al", 1.42, -9.85, -1.42], ["Al", 1.41, -9.85, 1.41], ["Al", 1.41, -9.86, 4.24], ["Al", 15.51, -4.23, -4.24], ["Al", 15.47, -4.18, -1.47], ["Al", 1.42, -7.04, -1.41], ["Al", 1.42, -7.04, 1.42], ["Al", 4.28, -12.62, -7.0], ["Al", 15.48, -1.46, -4.19], ["Al", 1.39, -4.28, -4.28], ["Al", 1.42, -4.23, -1.42], ["Al", 1.38, -4.18, 1.43], ["Al", 1.41, -1.42, -1.42], ["Al", 4.19, -7.09, -9.82], ["Co", 0.01, -5.68, 2.83], ["Co", 2.83, -5.65, -11.26], ["Co", 2.84, -14.06, -5.64], ["Co", 2.83, -14.06, -2.83], ["Co", 2.8, -11.22, -5.65], ["Co", 2.83, -11.25, -2.84], ["Co", 2.83, -11.26, 0.01], ["Co", 2.77, -11.26, 2.81], ["Co", 2.78, -8.46, -5.59], ["Co", 2.82, -8.44, -2.82], ["Co", 2.83, -8.45, 0.02], ["Co", 2.83, -8.44, 2.84], ["Co", 2.8, -5.59, -8.44], ["Co", 2.89, -5.67, -5.66], ["Co", 2.82, -5.65, -2.85], ["Co", 2.82, -5.63, -0.01], ["Co", 2.81, -5.58, 2.79], ["Co", 2.82, -2.83, -5.64], ["Co", 2.83, -2.82, -2.84], ["Co", 2.82, -2.81, -0.01], ["Co", 2.84, -0.03, 0.01], ["Co", 5.65, -14.13, -5.64], ["Co", 5.65, -14.07, -2.84], ["Co", 5.64, -11.23, -2.82], ["Co", 5.63, -11.25, -0.04], ["Co", 5.7, -8.47, -8.48], ["Co", 5.64, -8.48, -2.8], ["Co", 5.63, -8.46, 0.03], ["Co", 5.62, -8.39, 2.83], ["Co", 5.62, -8.46, 5.64], ["Co", 5.57, -5.67, -8.44], ["Co", 5.67, -5.6, -5.66], ["Co", 5.64, -5.68, -2.84], ["Co", 5.64, -5.63, 0.0], ["Co", 5.63, -5.63, 2.83], ["Co", 5.65, -2.79, -5.63], ["Co", 5.63, -2.87, -2.82], ["Co", 5.64, -2.79, -0.01], ["Co", 5.65, -2.86, 2.83], ["Co", 5.64, 0.0, 0.0], ["Co", 8.45, -14.02, -2.83], ["Co", 8.49, -11.24, -5.64], ["Co", 8.45, -11.24, -2.84], ["Co", 8.44, -11.26, 0.01], ["Co", 8.5, -11.26, 2.81], ["Co", 8.49, -8.46, -5.65], ["Co", 8.45, -8.44, -2.83], ["Co", 8.45, -8.45, 0.01], ["Co", 8.45, -8.46, 2.81], ["Co", 8.44, -8.46, 5.63], ["Co", 8.44, -5.65, -5.59], ["Co", 8.45, -5.64, -2.8], ["Co", 8.45, -5.63, 0.01], ["Co", 8.46, -5.63, 2.81], ["Co", 8.45, -2.82, -5.65], ["Co", 8.42, -2.8, -2.82], ["Co", 8.44, -2.8, 0.0], ["Co", 8.46, -2.8, 2.81], ["Co", 8.42, 0.0, 0.0], ["Co", 11.26, -14.09, -2.83], ["Co", 11.3, -11.27, -5.64], ["Co", 11.28, -11.27, -2.83], ["Co", 11.28, -11.27, -0.01], ["Co", 11.31, -11.28, 2.8], ["Co", 11.29, -8.44, -5.65], ["Co", 11.27, -8.45, -2.82], ["Co", 11.28, -8.45, -0.01], ["Co", 11.28, -8.44, 2.81], ["Co", 11.27, -8.45, 5.62], ["Co", 11.33, -5.63, -8.46], ["Co", 11.25, -5.63, -5.65], ["Co", 11.28, -5.62, -2.82], ["Co", 11.28, -5.62, -0.01], ["Co", 11.28, -5.63, 2.81], ["Co", 11.28, -5.63, 5.63], ["Co", 11.28, -2.83, -5.64], ["Co", 11.22, -2.82, -2.82], ["Co", 11.29, -2.81, -0.02], ["Co", 11.29, -2.8, 2.82], ["Co", 11.29, -0.01, -0.02], ["Co", 11.31, 0.0, 2.82], ["Co", 14.11, -14.09, -2.85], ["Co", 14.1, -11.27, -2.83], ["Co", 14.1, -11.28, 0.0], ["Co", 14.11, -11.22, 2.79], ["Co", 14.12, -8.44, -5.64], ["Co", 14.08, -8.46, -2.83], ["Co", 14.1, -8.44, -0.01], ["Co", 14.1, -8.42, 2.8], ["Co", 14.08, -8.45, 5.63], ["Co", 14.05, -5.62, -5.63], ["Co", 14.09, -5.68, -2.84], ["Co", 14.1, -5.61, -0.02], ["Co", 14.1, -5.62, 2.81], ["Co", 14.11, -5.64, 5.64], ["Co", 14.11, -2.83, -5.69], ["Co", 14.1, -2.82, 0.04], ["Co", 14.1, -2.8, 2.84], ["Co", 14.1, -0.02, -0.05], ["Co", 14.11, 0.0, 2.76]]}, "notes_on_the_results": {"doubts": ["In r²SCAN the cells differ so much that the value is over 15% unsure.", "In PBEsol, r²SCAN and LDA a higher range of η moves the value by over 20%."]}, "run_times": ["relaxations with the learned potential PET-MAD, and not DFT, 4 runs (206 to 212 atoms): 13 to 36 s each on 4 vCPUs (AMD EPYC, Intel Xeon).", "PBEsol test for moments, in VASP, 4 runs (206 to 212 atoms): 991 to 2,784 s each on 32 vCPUs (AMD EPYC).", "PBEsol relaxation, in VASP, 4 runs (206 to 212 atoms): 513 to 860 s each on 32 vCPUs (AMD EPYC).", "r²SCAN single point with optical matrix elements, in VASP, 6 runs (206 to 212 atoms): 1,456 to 17,601 s each on 32 vCPUs (AMD EPYC, Intel Xeon).", "PBEsol single point with optical matrix elements, in VASP, 6 runs (206 to 212 atoms): 1,378 to 5,394 s each on 32 vCPUs (AMD EPYC, Intel Xeon).", "LDA single point with optical matrix elements, in VASP, 6 runs (206 to 212 atoms): 1,866 to 22,187 s each on 32 vCPUs (AMD EPYC, Intel Xeon)."]}